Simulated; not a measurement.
{"material": "amorphous As₂₀Ge₁₅Se₄₅Te₂₀", "nominal_atomic_percent": {"As": 20.0, "Ge": 15.0, "Se": 45.0, "Te": 20.0}, "how_its_cells_were_made": "A learned potential (a NEP) cooled 6 melts of about 100 atoms (starting temperature 1200 K) at 0.7 K/ps, under 0.3 GPa, and another, PET-MAD, annealed them. VASP, in r²SCAN+rVV10 without spin, then relaxed each glass's atoms and volume at 0 K. The melts were cooled under a load, which was chosen to bring six trial glasses near their measured densities. So fast a quench leaves more disorder than a real glass has, and the composition may really crystallise or unmix.", "cell": "Number 3 of 6. One cell's values scatter about the glass's.", "atoms_in_the_cell": {"As": 20, "Ge": 15, "Se": 45, "Te": 20}, "structure": {"method": "A learned potential's quench, last relaxed in r²SCAN+rVV10 by our DFT code.", "cubic_cell_side_angstrom": 14.67, "positions_angstrom": {"As": [[11.99, 1.68, 3.48], [2.76, 5.57, 5.75], [11.99, 5.69, 4.31], [7.28, 4.9, 9.65], [12.28, 0.41, 7.09], [14.09, 8.5, 2.7], [12.15, 11.15, 6.63], [1.29, 14.63, 10.59], [9.76, 2.59, 2.87], [3.92, 8.1, 12.11], [5.13, 11.87, 5.26], [2.62, 14.56, 1.1], [13.45, 5.5, 7.18], [6.26, 7.91, 13.09], [13.59, 5.51, 0.07], [7.66, 10.18, 7.49], [0.28, 12.62, 13.56], [1.65, 11.59, 3.97], [14.4, 7.52, 13.53], [10.26, 14.21, 5.91]], "Ge": [[10.08, 5.72, 8.33], [7.85, 12.06, 2.71], [8.66, 6.06, 2.26], [10.91, 11.84, 8.74], [12.15, 8.65, 9.03], [8.51, 9.09, 2.42], [6.81, 0.64, 6.31], [2.73, 8.77, 5.19], [9.19, 13.18, 14.17], [6.39, 14.02, 12.09], [2.39, 5.4, 13.85], [11.49, 1.22, 14.5], [4.23, 0.31, 3.9], [5.91, 1.76, 9.78], [5.68, 5.36, 0.36]], "Se": [[8.38, 7.44, 4.15], [0.44, 4.05, 13.6], [2.2, 1.26, 3.09], [2.67, 9.65, 2.97], [7.85, 13.94, 1.32], [1.03, 7.24, 5.72], [6.85, 5.55, 12.99], [7.89, 2.74, 10.58], [5.99, 14.06, 9.76], [8.69, 14.61, 12.35], [6.08, 1.7, 4.14], [3.9, 13.87, 5.99], [3.38, 5.79, 11.74], [5.43, 11.09, 7.53], [5.22, 7.65, 0.63], [4.54, 7.37, 5.67], [2.87, 5.07, 8.17], [12.69, 6.84, 10.44], [1.35, 8.87, 10.01], [11.74, 4.05, 8.0], [11.2, 10.25, 10.5], [8.57, 12.17, 8.52], [1.76, 7.45, 0.18], [11.98, 8.01, 3.82], [10.56, 7.85, 7.4], [9.38, 5.77, 10.59], [9.18, 1.65, 6.2], [13.79, 9.71, 7.7], [13.16, 1.77, 1.41], [11.06, 14.14, 3.61], [3.74, 4.03, 0.59], [5.63, 2.65, 7.61], [11.53, 13.5, 14.42], [9.41, 2.11, 0.57], [8.11, 4.86, 7.36], [9.08, 7.68, 0.59], [7.42, 12.71, 4.97], [10.75, 4.81, 2.28], [0.77, 12.98, 1.28], [6.44, 10.21, 2.18], [6.96, 4.43, 2.12], [5.17, 1.07, 13.25], [2.24, 10.81, 6.27], [4.41, 13.31, 2.2], [9.96, 10.92, 2.75]], "Te": [[12.03, 2.53, 12.27], [14.31, 12.54, 10.31], [11.48, 14.31, 9.5], [13.88, 13.14, 6.49], [4.39, 8.55, 9.57], [2.73, 2.48, 8.1], [0.24, 5.96, 9.39], [13.25, 9.34, 0.34], [14.22, 4.82, 3.3], [2.19, 11.21, 10.33], [0.11, 1.8, 9.16], [0.12, 3.67, 5.83], [6.01, 11.63, 13.14], [3.8, 2.11, 11.3], [2.66, 11.58, 13.11], [0.52, 0.5, 13.05], [11.43, 4.96, 13.28], [13.77, 10.9, 3.73], [8.66, 10.83, 13.27], [7.24, 8.53, 9.52]]}}, "density": {"method": "The volume that VASP's r²SCAN+rVV10 gave after the learned potential's quench.", "known_error": "It was about 4% under the measured density in 32 chalcogenide glasses and films.", "g_per_cm3": 4.57}, "thermal_conductivity": {"method": "Calculated by the harmonic theory of Allen and Feldman, in r²SCAN+rVV10 without spin, by our plane-wave PAW DFT code. That relaxed the cell's atoms again at its volume, to 0.003 eV/Å, and found its force constants by perturbation theory, at 300 eV and Γ. They were interpolated to 4×4×4 wavevectors, with the long-ranged forces of the Born charges. A mode's diffusivity sums its couplings to the others by the heat flux, and we gave that sum's delta function a Gaussian's standard deviation of 0.35 meV, which is four spacings of the lower half of the modes. The modes have Bose–Einstein statistics, and the structure is frozen at every temperature. Anharmonicity, the long free paths of sound waves, any electrons' heat and a film's interfaces are left out.", "known_error": "It usually reads low, and it failed its check on changes. For about 35 chalcogenide glasses and films at room temperature, it gave a median of about 0.75 of the measured value, and 0.6 to 1.15 for eight in ten. Most bulk selenides read about 0.7, as did Ge₂Sb₂Te₅, the best-measured film, while one laboratory's films and two Te-rich glasses mostly read high. It followed the changes among bulk Ge–Ga–Se glasses, but among like tellurides it did worse than assuming none. Other temperatures are unchecked, and many such glasses soften or crystallise below 600 K.", "at_300_k_w_per_m_k": 0.126, "along_x_y_and_z_at_300_k_w_per_m_k": [0.138, 0.133, 0.108], "by_temperature_w_per_m_k": {"100 K": 0.116, "150 K": 0.122, "200 K": 0.125, "250 K": 0.126, "300 K": 0.126, "400 K": 0.127, "500 K": 0.128, "600 K": 0.128}}, "dielectric_response": {"method": "Perturbation theory in r²SCAN+rVV10 by our DFT code, on one shifted k-point, with the ions' part from the harmonic modes at Γ. One soft mode can dominate that part in a cell.", "known_error": "These weren't checked against measurements, and defect levels in a quenched cell's gap can inflate them. In 99 chalcogenide cells the electronic constant was a median 6% above that of a method in VASP, and the static one 9%. In this cell, the program warned that the k-points may be too few for this response.", "electronic_dielectric_constant": 8.66, "static_dielectric_constant": 13.2, "mean_born_charges_e": {"As": 1.4, "Ge": 2.36, "Se": -1.3, "Te": -0.25}}, "run_times": ["r²SCAN+rVV10 relaxation, perturbation theory with a field and Allen–Feldman sums in our DFT code (100 atoms): 1,191 s on 16 vCPUs (AMD EPYC)."]}